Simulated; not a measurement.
{"formula": "CrSb2", "space_group": "Pnnm", "property": "phonon spectrum", "method": {"name": "harmonic phonons by finite displacements in r²SCAN", "program": "The DFT code for the forces and phonopy 4.13 for the interpolation, with our own scripts for the force constants and sums", "known_error": "In our tests on crystals that r²SCAN makes magnetic metals, the highest optical frequency at Γ, without any longitudinal shift, was typically 4% from the measured one and at worst 19% (12 crystals), but it gave a stable ferromagnet (hcp Co) a large imaginary mode in two programs."}, "notes": ["The force constants are from frozen waves at 12 distinct wavevectors, on a superlattice that is at least 12 Å across.", "Its magnetic state has less symmetry than its space group, as has any distortion that comes with it, which can split modes, and where it makes two kinds of one named point, the softer is listed.", "The electrons are smeared by 0.15 eV, which weakens any anomaly that comes from the Fermi surface.", "The sums over the modes are given whether or not the crystal survives to each temperature, and leave out anharmonicity, thermal expansion, the electrons' part and the spins' part.", "The k-points can move a metal's low modes far: in our tests a denser mesh raised one by half in one metal, and made a large imaginary one real in another.", "An instability that the Fermi surface causes between the calculated wavevectors could be missed, as could a weak one to a uniform strain.", "The Debye temperature is that of a Debye spectrum with the same mean frequency, and can lie far from the usual one, which rests on the sound waves.", "The dispersion's lines are in the reciprocal axes of the conventional cell, and run from Γ up to the wave that doubles the primitive cell. A point with * is interpolated, which is least sure for the lowest branches, and can make a real mode imaginary. The moments make some equivalent directions unlike. Each line is only one of those, and its indices don't say which.", "Wavevectors q are in the reciprocal axes of the conventional cell.", "The values leave out spin–orbit coupling.", "The remaining notes are on the crystal's structure and ground state.", "r²SCAN puts the magnetic metals Cr, Fe and Co too low in energy beside many of their compounds, so one that has been made can seem unstable, most of all where that element is among its competing phases.", "r²SCAN can give a metal moments that are too large, or that the real one lacks, and can choose the wrong order.", "r²SCAN's large moments on Cr made several metals' volumes over 5% too large in our tests."], "caution": "Some of these results are doubtful; see the notes after them.", "structure": {"cell": {"a": 6.086, "b": 6.952, "c": 3.323}, "sites": [["Cr", "2a", 0, 0, 0], ["Sb", "4g", 0.1766, 0.3649, 0]], "relaxed_in": "r²SCAN", "starting_structure": "a measured one from the Crystallography Open Database"}, "values": {"has_imaginary_modes": false, "highest_frequency_cm-1": 262, "optical_frequencies_at_gamma_cm-1": [66, 79, 87, 87, 96, 133, 142, 159, 171, 184, 186, 220, 223, 252, 262], "frequencies_at_zone_boundary_cm-1": {"q = (0, 1/2, 0)": [45, 45, 58, 58, 86, 86, 99, 99, 111, 111, 164, 164, 185, 185, 234, 234, 251, 251], "q = (1/2, 0, 0)": [62, 62, 66, 66, 79, 79, 103, 103, 107, 107, 164, 164, 184, 184, 235, 235, 253, 253], "q = (1/2, 1/2, 0)": [64, 64, 76, 76, 78, 78, 79, 79, 131, 131, 156, 156, 184, 184, 231, 231, 257, 257], "q = (1/2, 0, 1/2)": [64, 64, 86, 86, 102, 102, 121, 121, 147, 147, 163, 163, 215, 215, 231, 231, 245, 245], "q = (0, 0, 1/2)": [64, 64, 94, 94, 119, 119, 122, 122, 126, 126, 164, 164, 223, 223, 231, 231, 239, 239], "q = (0, 1/2, 1/2)": [79, 79, 93, 96, 102, 105, 116, 118, 143, 143, 159, 160, 218, 218, 228, 234, 241, 243], "q = (1/2, 1/2, 1/2)": [81, 81, 82, 82, 118, 118, 119, 119, 125, 125, 164, 164, 225, 225, 232, 232, 238, 238]}, "dispersion_cm-1": {"(ζ, 0, 0)": {"ζ = 0": [0, 0, 0, 66, 79, 87, 87, 96, 133, 142, 159, 171, 184, 186, 220, 223, 252, 262], "ζ = 1/8*": [19, 20, 29, 66, 81, 86, 86, 95, 132, 139, 159, 170, 184, 185, 222, 225, 251, 261], "ζ = 1/4*": [36, 39, 54, 68, 83, 84, 85, 91, 128, 129, 161, 167, 184, 185, 226, 230, 251, 259], "ζ = 3/8*": [51, 55, 68, 70, 79, 81, 92, 93, 117, 119, 163, 166, 184, 185, 231, 234, 251, 257], "ζ = 1/2": [62, 62, 66, 66, 79, 79, 103, 103, 107, 107, 164, 164, 184, 184, 235, 235, 253, 253]}, "(0, ζ, 0)": {"ζ = 0": [0, 0, 0, 66, 79, 87, 87, 96, 133, 142, 159, 171, 184, 186, 220, 223, 252, 262], "ζ = 1/8*": [12, 18, 26, 64, 79, 87, 87, 97, 131, 139, 159, 170, 184, 185, 222, 224, 251, 261], "ζ = 1/4*": [24, 35, 50, 60, 77, 86, 87, 99, 125, 131, 161, 168, 184, 185, 227, 228, 251, 258], "ζ = 3/8*": [35, 48, 54, 63, 82, 86, 87, 103, 114, 121, 162, 166, 184, 185, 232, 232, 250, 254], "ζ = 1/2": [45, 45, 58, 58, 86, 86, 99, 99, 111, 111, 164, 164, 185, 185, 234, 234, 251, 251]}, "(0, 0, ζ)": {"ζ = 0": [0, 0, 0, 66, 79, 87, 87, 96, 133, 142, 159, 171, 184, 186, 220, 223, 252, 262], "ζ = 1/8*": [24, 33, 50, 77, 81, 88, 94, 98, 132, 141, 158, 170, 197, 200, 219, 223, 248, 258], "ζ = 1/4*": [44, 63, 86, 87, 89, 95, 103, 106, 132, 140, 159, 169, 214, 219, 222, 227, 242, 251], "ζ = 3/8*": [56, 71, 91, 95, 106, 110, 112, 117, 129, 137, 161, 166, 221, 221, 230, 233, 236, 245], "ζ = 1/2": [64, 64, 94, 94, 119, 119, 122, 122, 126, 126, 164, 164, 223, 223, 231, 231, 239, 239]}}, "density_of_states": {"bin_width_cm-1": 20, "percent_of_modes": [0, 1, 4, 11, 17, 10, 11, 3, 9, 3, 6, 15, 9, 0]}, "mean_frequency_cm-1": 147, "mean_frequency_by_element_cm-1": {"Cr": 205, "Sb": 117}, "debye_temperature_of_the_mean_frequency_K": 281, "widest_gap_cm-1": 13, "branch_groups": [{"branches": 10, "range_cm-1": [0, 147], "kinetic_energy_percent": {"Sb": 90}}, {"branches": 2, "range_cm-1": [156, 171], "kinetic_energy_percent": {"Sb": 96}}, {"branches": 6, "range_cm-1": [184, 262], "kinetic_energy_percent": {"Cr": 83, "Sb": 17}}], "zero_point_energy_meV_per_atom": 27.3, "vibrational_free_energy_meV_per_atom": {"50 K": 27, "100 K": 22, "200 K": 0, "298 K": -33, "600 K": -179, "1000 K": -431}, "vibrational_entropy_J_per_K_mol_atoms": {"50 K": 4.6, "100 K": 13.7, "200 K": 27.7, "298 K": 37.0, "600 K": 54.0, "1000 K": 66.6}, "isochoric_heat_capacity_J_per_K_mol_atoms": {"50 K": 8.9, "100 K": 17.3, "200 K": 22.4, "298 K": 23.8, "600 K": 24.6, "1000 K": 24.8}, "isochoric_specific_heat_at_298_K_J_per_g_K": 0.241, "mean_on_site_force_constant_N_per_m": {"Cr": 138, "Sb": 116}, "rms_displacement_along_one_axis_at_298_K_Å": {"Cr": 0.082, "Sb": 0.087}, "rms_displacement_along_one_axis_at_0_K_Å": {"Cr": 0.043, "Sb": 0.037}, "rms_displacement_by_axis_at_298_K_Å": {"Cr": {"a": 0.081, "b": 0.079, "c": 0.087}, "Sb": {"a": 0.083, "b": 0.084, "c": 0.094}}}, "measured": ["The measured heat capacity is 27.42 J/(K·mol of atoms), at 298.15 K, by adiabatic calorimetry (Alles et al., Journal of Chemical Thermodynamics, 1978).", "The measured standard entropy is 38.3 J/(K·mol of atoms), at 298.15 K, by adiabatic calorimetry (Alles et al., Journal of Chemical Thermodynamics, 1978).", "A measured heat capacity is at constant pressure, and so tends to lie above one at constant volume. It also includes any share of the spins and of the conduction electrons.", "A measured entropy includes any share of the spins and of the conduction electrons, and what expansion adds, which a value at a fixed volume leaves out.", "Measured: Debye temperature 291.1 K (single crystal, calorimetric, T^3 fit of low-temperature heat capacity).", "Measured: Debye temperature 281 K (orthorhombic marcasite, single crystal, calorimetric, heat capacity).", "Measured: heat capacity 19.7 cal/(mol K) (298 K).", "Measured: heat capacity 19.7 cal/(mol K), or 27.5 J/(K·mol of atoms) (298 K).", "Measured: heat capacity 82.26 J/(mol K) (298.15 K, adiabatic calorimetry).", "Measured: standard entropy 115 J/(mol K) (298.15 K, adiabatic calorimetry from 5 K)."], "ground_state": {"method": "r²SCAN", "program": "dft", "energy_above_hull_meV_per_atom": 16, "magnetic_order": "antiferromagnetic"}, "notes_on_the_results": {"notes": ["The zone's boundary is listed only where a wave doubles the cell. The softest mode there has 87% of its kinetic energy on Sb and 13% on Cr, and moves the atoms mostly along c. Sb moves furthest.", "It's calculated as a metal, without LO–TO splitting, so if the real crystal has a gap, the top of each band of modes may be too low.", "The forces are those of its calculated antiferromagnetic order at 0 K.", "The remaining notes are on the crystal's structure and ground state.", "In its magnetic order, a distortion strains the crystal by up to 0.2% and shifts atoms by up to 0.02 Å, which is averaged out in the structure that is given."]}, "run_times": {"this_property": ["r²SCAN single point, 71 runs (spin-polarised): from 35 s (12 atoms, 320 k-points) to 7.5 min (24 atoms, 160 k-points) on 16 vCPUs (Intel Xeon), summing to 3.8 h.", "phonopy, phonon spectrum and thermal properties from given force constants (6 atoms): 1 s on 4 vCPUs (AMD EPYC).", "phonopy, phonon density of states from given force constants (6 atoms): 1 s on 4 vCPUs (AMD EPYC).", "phonopy, phonon dispersion from given force constants (6 atoms): 1 s on 4 vCPUs (Intel Xeon).", "Together these used 62 vCPU-hours."]}}